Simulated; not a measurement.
{"material": "Zn(0001) on HfC(001) (rock salt structure)", "family": "metal films on conducting carbides and nitrides", "design": {"metal": "Zn(0001)", "substrate": "HfC(001)"}, "interface": "Zn(0001) on HfC(001) (rock salt structure)", "metal_structure": "hcp", "model": "A clean film on a clean face, at 0 K. It is strained to a common cell with at least six of its atoms to a layer, and never to a smaller one or a multiple of that, even where the two lattices match, so it usually meets the face at many different sites. The work of adhesion is the work to part them, or twice the metal's surface energy if that is less. The contact angle follows from it by the Young–Dupré equation.", "method": "r²SCAN+rVV10 with PAW at 450 eV, in the DFT code. The learned potential PET-MAD searched for the face's reconstruction and the film's placing, and DFT relaxed the lowest that it found, with the ceramic's lower half held and the film's outer layers rigid. There is no dipole correction. Each material's crystal and surface energy, and an insulator's band edges, were calculated once beforehand, and aren't among this design's timed runs.", "check_against_measurements": {"summary": "The work of adhesion was compared with published wetting, mostly read at second hand (Samsonov 1980, Xiao 1996, Nicholas 1998, Frage 2002, and others). Nearly all is of liquid drops, whose works were divided by 0.78, the median ratio of the liquids' measured tensions to the calculated surface energies. Only six pairs on these crystals were scored, too few for a verdict. Changes between Ag, Cu, Co and Ni on TiN were 0.89 J/m² off, against 1.68 for predicting none. The one change of substrate was 2.7 J/m² off, against a single doubtful angle for Co on ZrN, so the least change is supported only for a change of metal. On TiN and TiC, Ag, Cu, Co and Sn came out 0.5 to 1.2 J/m² too high. Pairs that reacted in the laboratory or were disputed were left out, though some are allowed here, such as Co on TiC. The angle was not scored, and the height is unchecked. Those six are all on the rock salt structure. Two that were found later, Cu on Mo₂C and Ag on Ti₂SnC, were missed by 0.1 and 0.2 J/m². The second was calculated to wet fully, so its value is just twice silver's surface energy. The other structures are unchecked, as are films of Sb, Bi and compounds.", "properties": {"work of adhesion": {"bar": "missed, with an error in a change of 1.30 J/m² where at most 0.45 was allowed, on 4 independent changes where 8 were needed", "least_change_taken_as_resolved": "1.5 J/m²"}}}, "work_of_adhesion_J_per_m2": 1.15, "work_to_part_J_per_m2": 1.7, "work_to_part_before_sides_relax_J_per_m2": 2.67, "work_to_part_by_PET_MAD_J_per_m2": 1.55, "given_back_as_sides_relax_J_per_m2": {"film": 0.94, "ceramic": 0.02}, "contact_angle_degrees": 0, "metal_surface_energy_J_per_m2": 0.58, "ceramic_surface_energy_mean_of_both_faces_J_per_m2": 2.18, "first_layer_above_highest_ceramic_atom_angstrom": 2.52, "first_layer_to_nearest_ceramic_atom": {"Zn–C": {"least_angstrom": 2.06, "mean_angstrom": 2.81, "film_atoms": 9, "film_atoms_near_the_least": 5, "near_means_within_angstrom": 0.35}, "Zn–Hf": {"least_angstrom": 2.89, "mean_angstrom": 3.05, "film_atoms": 9, "film_atoms_near_the_least": 9, "near_means_within_angstrom": 0.35}}, "in_the_top_angstrom_of_a_cell_of_the_bare_face": "1 C and 1 Hf", "area_angstrom2": 53.6, "film_principal_strains": [0.0213, -0.0172], "angle_as_laid_between_film_shortest_in_plane_bond_and_face_shortest_repeat_degrees": 15.9, "k_mesh": [6, 2, 1], "structure_relaxed_by_PET_MAD": {"cell_angstrom": [[3.274, 3.274, 0.0], [-9.822, 6.548, 0.0], [0.0, 0.0, 27.917]], "elements": ["C", "C", "C", "C", "C", "Hf", "Hf", "Hf", "Hf", "Hf", "C", "C", "C", "C", "C", "Hf", "Hf", "Hf", "Hf", "Hf", "C", "C", "C", "C", "C", "Hf", "Hf", "Hf", "Hf", "Hf", "C", "C", "C", "C", "C", "Hf", "Hf", "Hf", "Hf", "Hf", "Zn", "Zn", "Zn", "Zn", "Zn", "Zn", "Zn", "Zn", "Zn", "Zn", "Zn", "Zn", "Zn", "Zn", "Zn", "Zn", "Zn", "Zn", "Zn", "Zn", "Zn", "Zn", "Zn", "Zn", "Zn", "Zn", "Zn", "Zn", "Zn", "Zn", "Zn", "Zn", "Zn", "Zn", "Zn", "Zn"], "positions_angstrom": [[-4.911, 8.185, 5.5], [-1.637, 4.911, 5.5], [-4.911, 4.911, 5.5], [-8.185, 8.185, 5.5], [-1.637, 1.636, 5.5], [-6.548, 6.548, 5.581], [-3.274, 3.274, 5.581], [-3.274, 6.548, 5.581], [0.0, 0.0, 5.581], [0.0, 3.274, 5.581], [-6.548, 6.548, 7.819], [-3.274, 3.274, 7.819], [-3.274, 6.548, 7.819], [0.0, 0.0, 7.819], [-0.0, 3.274, 7.819], [-4.911, 8.185, 7.819], [-1.637, 4.911, 7.819], [-4.911, 4.911, 7.819], [1.637, 1.637, 7.819], [-1.637, 1.637, 7.819], [-4.91, 8.182, 10.162], [-1.636, 4.907, 10.164], [-4.912, 4.911, 10.165], [1.637, 1.636, 10.134], [-1.637, 1.636, 10.164], [-6.542, 6.544, 10.115], [-3.272, 3.274, 10.129], [-3.271, 6.551, 10.128], [0.002, 0.003, 10.111], [-0.003, 3.281, 10.116], [-6.559, 6.562, 12.426], [-3.278, 3.272, 12.424], [-3.272, 6.548, 12.426], [3.274, 3.271, 12.401], [0.013, 3.264, 12.428], [-4.915, 8.191, 12.405], [-1.629, 4.901, 12.393], [-4.916, 4.926, 12.396], [-8.18, 8.189, 12.314], [-1.628, 1.633, 12.413], [-1.832, 8.49, 15.564], [0.205, 9.71, 14.485], [-3.6, 10.01, 14.475], [-1.602, 11.308, 15.56], [-6.297, 12.811, 14.48], [-3.214, 13.156, 14.478], [-7.984, 14.42, 15.586], [-8.288, 11.549, 15.563], [-10.019, 13.206, 14.484], [-2.485, 10.204, 17.72], [0.112, 10.88, 17.616], [-4.355, 11.837, 16.5], [-4.986, 9.482, 17.746], [-6.006, 13.682, 17.652], [-6.741, 11.184, 17.682], [-7.84, 15.666, 17.801], [-8.577, 13.036, 17.726], [-0.524, 8.34, 17.757], [-2.039, 8.7, 20.046], [0.507, 9.427, 20.046], [-3.858, 10.518, 20.046], [-1.312, 11.246, 20.046], [-5.677, 12.338, 20.046], [-3.13, 13.065, 20.046], [-7.496, 14.156, 20.046], [-8.223, 11.61, 20.046], [-10.042, 13.429, 20.046], [-2.403, 10.155, 22.417], [0.144, 10.882, 22.417], [-4.222, 11.974, 22.417], [-4.949, 9.427, 22.417], [-6.041, 13.793, 22.417], [-6.768, 11.246, 22.417], [-7.86, 15.612, 22.417], [-8.587, 13.065, 22.417], [-0.584, 8.336, 22.417]]}, "structure_relaxed_by_DFT": {"cell_angstrom": [[3.274, 3.274, 0.0], [-9.822, 6.548, 0.0], [0.0, 0.0, 27.917]], "elements": ["C", "C", "C", "C", "C", "Hf", "Hf", "Hf", "Hf", "Hf", "C", "C", "C", "C", "C", "Hf", "Hf", "Hf", "Hf", "Hf", "C", "C", "C", "C", "C", "Hf", "Hf", "Hf", "Hf", "Hf", "C", "C", "C", "C", "C", "Hf", "Hf", "Hf", "Hf", "Hf", "Zn", "Zn", "Zn", "Zn", "Zn", "Zn", "Zn", "Zn", "Zn", "Zn", "Zn", "Zn", "Zn", "Zn", "Zn", "Zn", "Zn", "Zn", "Zn", "Zn", "Zn", "Zn", "Zn", "Zn", "Zn", "Zn", "Zn", "Zn", "Zn", "Zn", "Zn", "Zn", "Zn", "Zn", "Zn", "Zn"], "positions_angstrom": [[-4.911, 8.185, 5.5], [-1.637, 4.911, 5.5], [-4.911, 4.911, 5.5], [-8.185, 8.185, 5.5], [-1.637, 1.636, 5.5], [-6.548, 6.548, 5.581], [-3.274, 3.274, 5.581], [-3.274, 6.548, 5.581], [0.0, 0.0, 5.581], [0.0, 3.274, 5.581], [-6.548, 6.548, 7.819], [-3.274, 3.274, 7.819], [-3.274, 6.548, 7.819], [0.0, 0.0, 7.819], [0.0, 3.274, 7.819], [-4.911, 8.185, 7.819], [-1.637, 4.911, 7.819], [-4.911, 4.911, 7.819], [1.637, 1.637, 7.819], [-1.637, 1.637, 7.819], [-4.903, 8.185, 10.143], [-1.631, 4.907, 10.145], [-4.911, 4.914, 10.146], [1.641, 1.638, 10.124], [-1.634, 1.639, 10.141], [-6.542, 6.547, 10.108], [-3.27, 3.274, 10.118], [-3.272, 6.549, 10.118], [0.006, 0.003, 10.104], [0.002, 3.276, 10.106], [-6.545, 6.565, 12.426], [-3.27, 3.272, 12.416], [-3.269, 6.545, 12.419], [3.279, 3.271, 12.39], [0.018, 3.267, 12.426], [-4.907, 8.194, 12.396], [-1.625, 4.904, 12.374], [-4.911, 4.918, 12.378], [-8.174, 8.191, 12.318], [-1.625, 1.632, 12.396], [-1.911, 8.448, 15.545], [0.182, 9.639, 14.47], [-3.567, 10.066, 14.472], [-1.515, 11.306, 15.538], [-6.285, 12.81, 14.475], [-3.199, 13.145, 14.455], [-7.943, 14.399, 15.553], [-8.297, 11.557, 15.524], [-10.013, 13.228, 14.466], [-2.53, 10.196, 17.646], [0.093, 10.873, 17.678], [-4.334, 11.892, 16.507], [-5.015, 9.476, 17.743], [-6.038, 13.662, 17.599], [-6.766, 11.175, 17.681], [-7.863, 15.646, 17.781], [-8.612, 13.029, 17.701], [-0.562, 8.343, 17.738], [-2.049, 8.69, 20.012], [0.498, 9.418, 20.012], [-3.868, 10.509, 20.012], [-1.321, 11.237, 20.012], [-5.687, 12.328, 20.012], [-3.14, 13.056, 20.012], [-7.506, 14.147, 20.012], [-8.233, 11.6, 20.012], [-10.052, 13.419, 20.012], [-2.412, 10.145, 22.382], [0.134, 10.873, 22.382], [-4.232, 11.964, 22.382], [-4.959, 9.418, 22.382], [-6.05, 13.783, 22.382], [-6.778, 11.237, 22.382], [-7.869, 15.602, 22.382], [-8.597, 13.056, 22.382], [-0.594, 8.326, 22.382]]}, "work_of_adhesion_is_capped": "The calculated work to part is larger than the metal's own work of cohesion, so the work of adhesion is the latter. The work to part is the interface's, and a margin of under about 0.1 J/m² doesn't settle which would break first.", "run_times": ["search of a film's placings with PET-MAD (76 atoms): 133 s on 16 vCPUs (AMD EPYC).", "r²SCAN+rVV10 relaxation of a slab, 5 runs (36 to 76 atoms): 44 to 556 s each on 16 vCPUs (AMD EPYC, Intel Xeon)."]}